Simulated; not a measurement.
{"formula": "Mg2FeWO6", "space_group": "P2_1/c", "property": "orbital make-up of the electronic states", "method": {"name": "r²SCAN+U (U = 2.5 eV on Fe and 3 eV on W), with Löwdin's projections of the states", "program": "our DFT code", "known_error": "In our tests on eleven compounds of Cr to Ni, VASP's U, which acts on other orbitals than our DFT code's, gave the d states 1 to 9 points more of the valence edge, in one made the lowest empty state another band's, and moved the d states' centre up by up to 0.4 eV and the anion's p down by up to 0.6 in the five where those were compared, while another choice of orbitals often changes a share by 10 to 60% of itself."}, "notes": ["Our DFT code projects the states on free atoms' orbitals, made orthogonal by Löwdin's method, and our own script averages over energy, so counts and shares are approximate.", "A shell's centre is the mean energy of the middle 80% of its filled states, over all its element's atoms, and its marks are the means around their 10% and 90% points. Its count includes its share of the bonds, so a formally empty shell has one too.", "What a shell has below the lowest energy that is counted, as in the 2s bands of N, O and F, is left out, so its count can be short.", "Energies are from the valence-band top, and states are counted down to −12 eV. A shell may have gaps between its marks, so its centre is a mean and needn't be a level. Weight in a distant band can pull a mark far out, and the centre too.", "The U lowers the filled states of the shell that it acts on and raises the empty ones, so these figures depend on its size.", "The shares of the highest filled and the lowest empty state are means over any states that are degenerate with them. Those within 0.3 eV can differ, since a flatter band nearby can outweigh that state.", "The rest of the states lies in shells that aren't named, such as most elements' outer s, or in no orbital, as between the atoms. Most metals' empty p shells aren't projected on, so their neighbours' counts and shares take in part of that weight.", "These states are calculated without spin–orbit coupling, which would split W 5d.", "The remaining notes are on the crystal's structure and ground state.", "In our tests on oxides, the gap in r²SCAN with a U missed measured ones by 0.5 eV on average, and was about as often too wide as too narrow.", "r²SCAN+U can choose the wrong magnetic order, or give one to a crystal that really has none."], "caution": "The crystal's structure or ground state is in some doubt; see the notes after the results.", "values": {"filled_shells": {"Fe 3d": {"electrons_per_atom": 6.2, "centre_eV": -3.22, "lower_mark_eV": -6.1, "upper_mark_eV": -0.2}, "W 5d": {"electrons_per_atom": 3.0, "centre_eV": -5.87, "lower_mark_eV": -7.0, "upper_mark_eV": -3.5}, "O 2p": {"electrons_per_atom": 5.1, "centre_eV": -3.94, "lower_mark_eV": -6.5, "upper_mark_eV": -2.0}}, "shares_within_0.3_eV_of_the_valence_band_top_percent": {"Fe 3d": 88, "O 2p": 9, "W 5d": 2, "the rest": 1}, "shares_within_0.3_eV_of_the_conduction_band_bottom_percent": {"W 5d": 62, "O 2p": 21, "Fe 3d": 8, "the rest": 9}, "shares_of_the_highest_filled_state_percent": {"Fe 3d": 88, "O 2p": 9, "W 5d": 1, "the rest": 2}, "shares_of_the_lowest_empty_state_percent": {"W 5d": 69, "O 2p": 20, "the rest": 12}}, "structure": {"cell": {"a": 5.136, "b": 5.269, "c": 9.315, "beta": 123.26}, "sites": [["Mg", "4e", 0.2281, 0.0417, 0.7265], ["Fe", "2a", 0, 0, 0], ["W", "2d", 0.5, 0, 0.5], ["O", "4e", 0.147, 0.0982, 0.2771], ["O", "4e", 0.2257, 0.6765, 0.0444], ["O", "4e", 0.438, 0.2051, 0.0984]], "relaxed_in": "r²SCAN+U (U = 2.5 eV on Fe and 3 eV on W)", "starting_structure": "a calculated one from the Materials Project"}, "ground_state": {"method": "r²SCAN+U", "program": "our DFT code", "energy_above_hull_meV_per_atom": 67, "magnetic_order": "antiferromagnetic"}, "notes_on_the_results": {"notes": ["The remaining notes are on the crystal's structure and ground state.", "Another structure of this formula, one from the Materials Project in space group P1, lies 37 meV per atom below the crystal.", "The lowest calculated mixture of competing phases rests on the fitted energy of Fe, with which that metal's compounds are usually off by 0.1 eV for each of its atoms, and seldom by over 0.3. Alloys and other metal-rich compounds of Fe are left out in r²SCAN+U, and one of them might lower the mixture.", "The electrons with a U may settle in several states, and this is the lowest that a search found in this cell."]}, "run_times": {"this_property": ["Our DFT code, r²SCAN+U single point with density of states (40 atoms, 45 k-points, 539-point k-mesh for the density of states, spin-polarised): 4.0 min on 16 vCPUs (AMD EPYC)."]}}